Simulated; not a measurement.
{"formula": "TbYCF2", "space_group": "P3m1", "property": "electric field gradients and quadrupole couplings", "method": {"name": "r²SCAN", "program": "our DFT code", "known_error": "In our tests on 74 crystals, 83 quadrupole couplings of various elements lay typically 10% from the measured ones, and within 25% four times in five, though small ones can be far off."}, "notes": ["The gradients are for atoms at rest. Vzz is the tensor's principal value of largest size. A site's number counts its element's sites in the structure's order.", "The remaining notes are on the crystal's structure and ground state.", "Tb is calculated as trivalent, with its 4f electrons held in the core, so their moment and levels are left out. Its PAW file is pslibrary's, regenerated with an added f projector that was set by agreement with VASP.", "Tb's filled 4f level can really lie above the anions' bands, and narrow the gap greatly.", "The gap in r²SCAN is typically 20 to 30% too narrow, by our tests."], "structure": {"cell": {"a": 3.674, "c": 6.324}, "sites": [["Tb", "1a", 0, 0, 0], ["Y", "1b", "1/3", "2/3", 0.4298], ["C", "1c", "2/3", "1/3", 0.2152], ["F", "1a", 0, 0, 0.6014], ["F", "1b", "1/3", "2/3", 0.8256]], "relaxed_in": "r²SCAN", "starting_structure": "a calculated one from the Open Quantum Materials Database"}, "values": {"sites": {"Tb": {"Vzz_1e21_V_per_m2": null}, "Y": {"Vzz_1e21_V_per_m2": 2.38, "asymmetry": 0.0}, "C": {"Vzz_1e21_V_per_m2": 0.049, "asymmetry": 0.0, "Vzz_axis": "along c"}, "F1": {"Vzz_1e21_V_per_m2": 0.123, "asymmetry": 0.0}, "F2": {"Vzz_1e21_V_per_m2": 0.41, "asymmetry": 0.0}}}, "ground_state": {"method": "r²SCAN", "program": "our DFT code", "energy_above_hull_meV_per_atom": 0, "magnetic_order_without_4f_moments": "none"}, "notes_on_the_results": {"notes": ["In 10²¹ V/m², Vzz comes out as +5.01 (asymmetry 0.00) at Tb. That isn't given as a value, since the 4f electrons are frozen as a round shell, which leaves out their own gradient.", "By Löwdin's projections, C's p orbital along the axis of Vzz holds 1.22 electrons, and the two across it 1.19 each on average. These counts move charge from anions to cations, so they compare only between sites with like neighbours, and to about 0.03 electron. In our tests an imbalance of under 0.2 electron followed the gradient poorly."]}, "run_times": {"this_property": ["Our DFT code, r²SCAN single point with electric field gradients (5 atoms, 600 k-points): 14 s on 4 vCPUs (Intel Xeon).", "Our DFT code, r²SCAN single point (5 atoms, 600 k-points): 15 s on 4 vCPUs (Intel Xeon).", "Together these used 1.9 vCPU-minutes."]}}